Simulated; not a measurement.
{"material": "amorphous SiO₂/largely crystalline HfO₂ with an oxide layer of 50% Al and 50% Ce, at 10.9×10¹⁴ cations/cm²", "family": "thinner and thicker dipole layers between amorphous silica and largely crystalline hafnia", "design": {"dopant": "Al", "codopant": "Ce", "share": 50, "cations": 12}, "added_cations_1e14_per_cm2": {"Al": 5.44, "Ce": 5.44}, "method": "Learned potentials made this structure. NEP89 quenched the two films, and PET-MAD relaxed them, and then, with every mass set to 25 u, melted the middle of the stack at 5000 K, held it at 3200 K for 4.5 ps, cooled it to 1400 K in 9 ps and then to 100 K, and relaxed it. r²SCAN at 500 eV (PAW, Γ point, dipole correction) then relaxed it for up to 12 steps, towards 0.12 eV/Å. Atoms tagged 0 stayed where the potentials put them, and those tagged 2 moved as one body. The undoped stacks' and crystalline oxides' values were calculated beforehand in the DFT code, with the same PAW files. A threshold shift is the vacuum step of a blank, which is the same stack with a layer of HfO₂, less this stack's. The blank's layer has as many cations as this one. What HSE06 adds to the blank is taken from a blank with eight. No cell was tested for whether bonds still join the silica to the hafnia.", "check_against_measurements": "At this dose the method failed its check. With La, Al and Y, mean shifts from the blank were 0.37 V off, where predicting no shift gives 0.29, though the three came out in the measured order. From the stack with no layer, which wasn't the check's zero, they were 0.20 V off. The measured values were interpolated or scaled from other doses, and the other elements and quantities are unchecked at this one. Measured with Al alone, in other stacks: +40 mV for each 10¹⁴/cm² (Suarez-Segovia et al., IEEE Electron Device Letters), and +0.12 V for 0.56 nm of its oxide (Zheng et al., IEEE Transactions on Electron Devices, 2022). No measured shift was compared for Ce.", "limits": "There is no silicon channel, gate metal or fixed charge, and the layer was put at the interface by hand. The potentials have no explicit long-range electrostatics. PET-MAD's energies favour large dipoles more than r²SCAN's do, so it probably exaggerates differences between layers. The slab's free faces can set its gap. The melt's height is fixed by an assumed volume for each oxide, which the added thickness mostly repeats.", "note": "This is one small glass. Its step scatters from glass to glass by 0.6 to 1.2 V, depending on the layer, so only the mean of many is a prediction. A state's shares are as the DFT code divides it among the atoms, and another division would give other shares.", "zero_of_the_shifts": "The blank only adds HfO₂ to HfO₂, which should shift nothing, yet its vacuum step lies 0.41 ± 0.05 V from that of the stack with no layer, for an unknown cause. So the zero of these shifts is unsure by about that much, and those from the blank were mostly more negative than the measured ones.", "threshold_shift_of_all_cells_V": {"mean": -0.475, "standard_error": 0.065, "cells": 122, "mean_from_the_stack_with_no_layer": -0.058}, "left_out_of_the_mean_because": "the gap was under 0.2 eV", "r2SCAN": {"vacuum_step_hafnia_less_silica_eV": 0.681, "slab_gap_eV": 0.078, "highest_filled_state_shares": {"Si": 0.0, "O": 0.95, "Hf": 0.04, "Ce": 0.0, "Al": 0.0}, "lowest_empty_state_shares": {"Si": 0.0, "O": 0.04, "Hf": 0.0, "Ce": 0.96, "Al": 0.0}, "threshold_shift_V": -2.11, "largest_force_left_eV_per_angstrom": 0.085, "dopants": {"Al": {"effective_coordination_number": 4.05, "oxygen_bond_angstrom": 1.782, "share_of_its_oxygens_on_Si": 0.23, "share_of_its_oxygens_on_Hf": 0.64}, "Ce": {"effective_coordination_number": 4.17, "oxygen_bond_angstrom": 2.179, "share_of_its_oxygens_on_Si": 0.5, "share_of_its_oxygens_on_Hf": 0.33}}, "Si_O_Si_bridges": 40, "oxygens_on_one_Si": 16, "O_O_bonds": 0}, "structure_from_the_learned_potentials": {"cell_angstrom": [10.5, 10.5, 30.0], "elements": "Si Si O O O Si O Si Si O O Si O O Si O O O O O O Si O O Si Si Si Si O O O Si O O O O Si O Si O O O O O Si O O O Si O O Si O Si O O Si O O O Si O Si O O O O O Si O Si O O O O Hf O Hf O Hf O O Hf O Hf Hf O O Hf O O O Hf O Hf O Hf O O O Hf O Hf O Hf Hf O Hf O O O O O O O O O O O O Hf O O O O Hf Hf O O Hf O O O Hf Hf Hf O Hf O O Hf O O O O O Ce O O O O O Ce O O Al Ce O O Al O O O Ce Ce O Al Al O O O Ce Al O Al O O", "tags": "011011000100011110110110101111011001110111111100100100111010000011000100212111112222122221121212211111221112212111212121221212121222212221112211111111111111111111111111111111111", "positions_angstrom": [[5.265, 9.789, 6.086], [7.486, 5.812, 9.098], [2.1, 9.223, 14.831], [4.364, 3.748, 6.491], [8.438, 5.23, 10.246], [2.502, 4.495, 16.475], [2.082, 4.79, 7.141], [4.171, 7.804, 8.099], [0.012, 1.104, 6.813], [3.041, 9.08, 11.908], [4.382, 6.175, 7.818], [0.307, 8.926, 5.821], [2.952, 1.602, 7.296], [1.087, 0.337, 16.425], [9.595, 9.506, 10.698], [6.045, 8.65, 17.512], [6.062, 8.641, 11.82], [5.263, 8.869, 7.463], [9.724, 3.043, 10.83], [9.163, 0.518, 10.358], [6.665, 4.502, 8.611], [5.459, 7.519, 10.769], [1.806, 2.927, 9.03], [0.81, 10.486, 5.924], [2.185, 9.657, 16.421], [8.231, 9.89, 6.058], [2.119, 10.232, 11.221], [7.409, 8.701, 12.816], [2.869, 5.454, 10.655], [9.124, 7.83, 16.554], [0.596, 0.721, 8.311], [8.081, 0.934, 13.83], [7.947, 1.707, 12.405], [3.448, 6.298, 5.45], [4.139, 8.991, 5.16], [8.716, 9.059, 11.965], [2.388, 4.35, 13.607], [7.309, 2.363, 10.029], [2.056, 1.378, 8.629], [3.647, 10.323, 16.592], [9.312, 8.347, 9.612], [6.889, 6.232, 16.358], [6.601, 6.987, 9.77], [9.613, 0.513, 14.056], [9.901, 4.538, 10.196], [0.284, 5.55, 11.066], [1.498, 8.148, 5.03], [10.365, 4.466, 8.618], [8.564, 1.918, 10.922], [6.758, 9.815, 5.399], [2.825, 8.132, 7.241], [6.115, 3.268, 9.476], [8.307, 6.558, 7.91], [2.994, 7.885, 5.633], [4.264, 7.997, 9.723], [2.655, 0.447, 9.83], [4.191, 4.916, 11.359], [8.932, 0.849, 6.45], [0.72, 9.38, 10.88], [9.318, 9.075, 5.132], [3.603, 5.219, 6.711], [0.397, 2.699, 6.702], [4.455, 2.186, 7.097], [5.073, 0.924, 6.26], [5.165, 3.855, 10.636], [7.54, 7.409, 13.708], [5.297, 2.321, 8.496], [10.45, 8.149, 7.24], [1.056, 3.74, 7.811], [4.991, 6.303, 11.732], [9.045, 8.014, 8.069], [8.076, 9.159, 7.491], [2.192, 5.739, 24.91], [1.97, 6.988, 20.083], [9.188, 5.739, 24.907], [8.432, 6.079, 17.838], [5.804, 3.337, 16.613], [3.796, 6.071, 20.651], [9.257, 7.133, 21.111], [7.639, 0.942, 20.863], [9.181, 2.93, 24.966], [2.187, 0.489, 24.916], [0.439, 1.781, 24.544], [0.443, 0.527, 22.961], [7.512, 2.421, 17.164], [9.194, 9.618, 23.447], [9.193, 0.49, 24.918], [0.438, 3.254, 23.158], [3.94, 7.029, 24.542], [5.705, 1.896, 21.094], [5.667, 9.816, 21.333], [5.69, 8.179, 24.97], [7.487, 5.964, 20.914], [5.685, 0.489, 24.903], [5.8, 8.577, 19.676], [7.448, 0.522, 22.96], [2.191, 4.367, 23.439], [3.915, 4.485, 19.446], [2.194, 4.714, 21.308], [0.09, 2.612, 15.901], [5.653, 3.378, 19.723], [2.991, 3.766, 15.041], [9.185, 4.364, 23.441], [7.426, 5.775, 22.96], [0.292, 5.632, 20.749], [3.94, 0.617, 20.857], [7.729, 7.505, 19.226], [5.683, 4.369, 23.443], [2.192, 2.931, 24.967], [6.529, 4.69, 14.039], [2.19, 8.181, 24.968], [7.613, 9.889, 19.449], [1.752, 8.341, 17.274], [1.126, 3.41, 13.34], [7.444, 8.5, 23.158], [9.15, 9.849, 21.404], [5.685, 5.737, 24.921], [9.056, 4.649, 21.34], [3.928, 0.52, 22.955], [5.787, 4.589, 21.318], [5.691, 9.61, 23.439], [5.682, 2.929, 24.967], [2.249, 9.876, 21.293], [3.941, 8.496, 23.15], [7.134, 5.028, 19.094], [3.935, 1.78, 24.536], [2.168, 3.232, 19.528], [3.937, 3.243, 23.142], [7.271, 2.285, 19.122], [7.439, 7.028, 24.544], [0.443, 8.5, 23.148], [0.444, 5.776, 22.955], [7.432, 3.249, 23.148], [0.523, 0.527, 20.741], [0.443, 7.033, 24.538], [2.192, 9.617, 23.441], [3.944, 5.772, 22.958], [5.052, 6.949, 16.888], [0.923, 1.489, 18.931], [0.502, 4.197, 19.43], [7.436, 1.783, 24.538], [9.195, 8.179, 24.97], [5.675, 7.105, 21.056], [3.567, 5.663, 16.657], [9.013, 0.974, 17.31], [0.255, 7.755, 13.185], [5.415, 3.094, 14.577], [10.236, 6.568, 18.683], [1.783, 0.85, 12.315], [2.268, 1.863, 21.006], [9.393, 1.743, 20.859], [1.035, 5.197, 16.14], [7.898, 9.571, 17.176], [4.403, 1.112, 14.045], [4.52, 7.101, 18.862], [1.02, 7.848, 18.833], [0.426, 7.264, 15.077], [6.274, 0.703, 17.155], [7.128, 10.033, 13.788], [0.211, 1.524, 17.356], [4.204, 1.906, 18.988], [2.071, 5.935, 13.603], [9.269, 5.508, 14.89], [4.299, 9.586, 14.04], [1.643, 7.008, 11.645], [4.695, 7.956, 15.163], [7.549, 5.962, 14.673], [10.04, 4.258, 15.878], [2.329, 3.298, 17.478], [7.475, 1.91, 14.968], [4.329, 9.919, 19.198], [1.064, 1.403, 14.217], [4.644, 0.547, 17.864], [8.791, 4.143, 17.124], [9.008, 8.606, 20.156], [3.775, 4.107, 12.731], [0.027, 9.222, 19.387]]}, "structure_after_r2SCAN": {"cell_angstrom": [10.5, 10.5, 30.0], "elements": "Si Si O O O Si O Si Si O O Si O O Si O O O O O O Si O O Si Si Si Si O O O Si O O O O Si O Si O O O O O Si O O O Si O O Si O Si O O Si O O O Si O Si O O O O O Si O Si O O O O Hf O Hf O Hf O O Hf O Hf Hf O O Hf O O O Hf O Hf O Hf O O O Hf O Hf O Hf Hf O Hf O O O O O O O O O O O O Hf O O O O Hf Hf O O Hf O O O Hf Hf Hf O Hf O O Hf O O O O O Ce O O O O O Ce O O Al Ce O O Al O O O Ce Ce O Al Al O O O Ce Al O Al O O", "tags": "011011000100011110110110101111011001110111111100100100111010000011000100212111112222122221121212211111221112212111212121221212121222212221112211111111111111111111111111111111111", "positions_angstrom": [[5.265, 9.789, 6.086], [7.49, 5.808, 9.098], [2.152, 9.386, 14.794], [4.364, 3.748, 6.491], [8.45, 5.238, 10.245], [2.586, 4.589, 16.465], [2.082, 4.79, 7.141], [4.171, 7.804, 8.099], [0.012, 1.104, 6.813], [3.044, 9.143, 11.911], [4.382, 6.175, 7.818], [0.307, 8.926, 5.821], [2.952, 1.602, 7.296], [1.108, 0.39, 16.44], [9.604, 9.504, 10.683], [6.138, 8.753, 17.451], [6.076, 8.656, 11.784], [5.263, 8.869, 7.463], [9.741, 3.034, 10.796], [9.166, 0.509, 10.318], [6.665, 4.502, 8.611], [5.46, 7.522, 10.759], [1.809, 2.927, 9.023], [0.81, 10.486, 5.924], [2.251, 9.755, 16.402], [8.231, 9.89, 6.058], [2.097, 10.258, 11.215], [7.412, 8.728, 12.792], [2.888, 5.474, 10.622], [9.268, 7.952, 16.38], [0.596, 0.721, 8.311], [8.103, 0.948, 13.832], [8.034, 1.713, 12.401], [3.448, 6.298, 5.45], [4.139, 8.991, 5.16], [8.737, 9.071, 11.96], [2.445, 4.376, 13.605], [7.309, 2.349, 10.032], [2.056, 1.378, 8.629], [3.692, 10.448, 16.586], [9.314, 8.336, 9.61], [6.988, 6.329, 16.349], [6.589, 6.978, 9.754], [9.615, 0.496, 14.131], [9.912, 4.541, 10.199], [0.302, 5.532, 11.076], [1.498, 8.148, 5.03], [10.365, 4.466, 8.618], [8.586, 1.911, 10.897], [6.758, 9.815, 5.399], [2.825, 8.132, 7.241], [6.125, 3.265, 9.476], [8.307, 6.558, 7.91], [2.994, 7.885, 5.633], [4.261, 8.012, 9.718], [2.665, 0.456, 9.827], [4.199, 4.927, 11.342], [8.932, 0.849, 6.45], [0.728, 9.38, 10.839], [9.318, 9.075, 5.132], [3.603, 5.219, 6.711], [0.397, 2.699, 6.702], [4.455, 2.186, 7.097], [5.073, 0.924, 6.26], [5.183, 3.867, 10.631], [7.544, 7.449, 13.695], [5.297, 2.321, 8.496], [10.45, 8.149, 7.24], [1.056, 3.74, 7.811], [4.988, 6.318, 11.731], [9.045, 8.014, 8.069], [8.076, 9.159, 7.491], [2.3, 5.844, 24.899], [2.064, 7.068, 20.025], [9.296, 5.844, 24.896], [8.501, 6.124, 17.85], [5.865, 3.443, 16.602], [3.909, 6.148, 20.657], [9.378, 7.229, 21.033], [7.724, 1.041, 20.878], [9.289, 3.034, 24.955], [2.295, 0.593, 24.905], [0.547, 1.885, 24.533], [0.551, 0.632, 22.95], [7.576, 2.519, 17.178], [9.302, 9.723, 23.436], [9.301, 0.595, 24.907], [0.546, 3.358, 23.147], [4.048, 7.133, 24.531], [5.791, 2.005, 21.101], [5.789, 9.927, 21.302], [5.797, 8.283, 24.958], [7.602, 6.065, 20.925], [5.793, 0.593, 24.892], [5.902, 8.685, 19.67], [7.556, 0.626, 22.949], [2.299, 4.471, 23.428], [4.018, 4.585, 19.425], [2.31, 4.818, 21.285], [0.182, 2.672, 15.882], [5.733, 3.466, 19.743], [3.084, 3.855, 15.036], [9.293, 4.469, 23.43], [7.534, 5.88, 22.949], [0.406, 5.717, 20.754], [4.017, 0.706, 20.861], [7.842, 7.636, 19.152], [5.791, 4.473, 23.432], [2.3, 3.036, 24.956], [6.599, 4.732, 14.033], [2.298, 8.286, 24.957], [7.702, 10.009, 19.407], [1.836, 8.411, 17.21], [1.186, 3.423, 13.374], [7.552, 8.604, 23.146], [9.248, 9.935, 21.366], [5.793, 5.841, 24.91], [9.158, 4.756, 21.314], [4.036, 0.624, 22.944], [5.87, 4.714, 21.295], [5.799, 9.715, 23.428], [5.79, 3.034, 24.956], [2.347, 9.975, 21.261], [4.049, 8.6, 23.139], [7.255, 5.119, 19.085], [4.043, 1.884, 24.525], [2.268, 3.336, 19.528], [4.045, 3.348, 23.131], [7.352, 2.389, 19.107], [7.547, 7.133, 24.533], [0.551, 8.604, 23.136], [0.552, 5.881, 22.944], [7.54, 3.354, 23.137], [0.613, 0.635, 20.748], [0.551, 7.137, 24.527], [2.3, 9.722, 23.43], [4.052, 5.877, 22.948], [5.134, 7.037, 16.887], [1.014, 1.588, 18.924], [0.603, 4.303, 19.409], [7.543, 1.887, 24.527], [9.303, 8.283, 24.959], [5.792, 7.219, 21.029], [3.649, 5.759, 16.63], [9.076, 1.09, 17.297], [0.343, 7.79, 13.176], [5.456, 3.156, 14.594], [10.329, 6.662, 18.542], [1.678, 0.884, 12.267], [2.361, 1.97, 21.004], [9.475, 1.836, 20.842], [1.116, 5.265, 16.093], [7.965, 9.686, 17.198], [4.348, 1.188, 14.01], [4.64, 7.192, 18.829], [1.107, 7.92, 18.791], [0.431, 7.36, 15.144], [6.326, 0.806, 17.145], [7.115, 10.077, 13.73], [0.277, 1.614, 17.372], [4.281, 1.999, 18.986], [2.151, 5.961, 13.557], [9.342, 5.57, 14.863], [4.324, 9.664, 14.001], [1.65, 7.018, 11.667], [4.718, 8.063, 15.17], [7.613, 6.009, 14.673], [10.124, 4.322, 15.853], [2.424, 3.39, 17.462], [7.486, 1.934, 14.946], [4.417, 9.998, 19.178], [1.083, 1.406, 14.233], [4.702, 0.649, 17.873], [8.863, 4.196, 17.073], [9.122, 8.71, 20.112], [3.8, 4.101, 12.702], [0.113, 9.306, 19.308]]}, "run_times": ["melt and quench of 2 cells with the learned potential PET-MAD, 64 runs (177 atoms): 2,208 to 4,843 s each on 4 vCPUs (AMD EPYC, Intel Xeon).", "r²SCAN relaxation, 127 runs (177 atoms): 506 to 12,526 s each on 16 vCPUs (AMD EPYC, Intel Xeon).", "HSE06 single point, 4 runs (177 atoms): 598 to 713 s each on 16 vCPUs (AMD EPYC).", "r²SCAN relaxation, with no result as it passed its time limit: 21,604 s on 16 vCPUs (AMD EPYC)."]}